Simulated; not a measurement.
{"formula": "MgRhIrSn", "space_group": "F-43m", "property": "band gap", "method": {"name": "HSE06, without phonons or spin–orbit coupling", "program": "dft", "known_error": "In our tests HSE06 closed several narrow gaps, of up to 0.3 eV, and an optical one of 0.75 eV. A zero can also be false where the real crystal has a lower symmetry."}, "structure": {"cell": {"a": 6.298}, "sites": [["Mg", "4a", 0, 0, 0], ["Rh", "4c", 0.25, 0.25, 0.25], ["Ir", "4d", 0.75, 0.75, 0.75], ["Sn", "4b", 0.5, 0.5, 0.5]], "relaxed_in": "r²SCAN", "starting_structure": "a calculated one from the Open Quantum Materials Database"}, "values": {"band_gap_eV": 0.0, "band_gap_with_spin_orbit_eV": null}, "ground_state": {"method": "r²SCAN", "program": "dft", "energy_above_hull_meV_per_atom": 1, "band_gap_eV": 0.0, "band_gap_with_spin_orbit_eV": 0.0, "magnetic_order": "none"}, "notes_on_the_results": {"notes": ["HSE06 with spin–orbit coupling wasn't run, since so plain a metal would have no gap with it either."]}, "run_times": {"this_property": ["HSE06 single point with band energies (4 atoms, 6×6×6 k-mesh, bands at 3 k-points): 11 s on 16 vCPUs (AMD EPYC)."]}}